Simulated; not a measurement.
{"series": "Responses to fields and strains: Hf0.5Zr0.5O2 with 2n Gd on cation sites and n anion vacancies, in a cell of 32 formula units, as a (111) film at +2% strain", "what_changes": "the number n", "about": "These values are gathered from the members' own records, and the series may have further members that aren't given here. A pair of members is compared in the methods that have both. The methods disagree on it if two put it in opposite orders, each by more than any stated margin, and it's otherwise too close to tell if one is within that margin. Signs are counted likewise. A percentage is null where the mean size is within the margin. Agreement between methods doesn't show that they're right.", "quantities": [{"quantity": "the polar phase's static permittivity normal to the film", "methods_and_checks": ["DFT, for one domain at 0 K, from structures that the learned potential PET-MAD proposed. Each functional has its own relaxations. Against measurements, the static permittivity of stress-free cells in r²SCAN+rVV10 had errors of −31 to +145% (8 values) in HfO2 and its alloys and −11 to +27% (6 values) in ZrO2 and its alloys."], "members": [{"member": "n = 0 (Hf16Zr16O64)", "r²SCAN+rVV10": 23.8, "r²SCAN": 24.7, "PBEsol": 25.2, "LDA": 23.6}, {"member": "n = 1 (Hf15Zr15Gd2O63)", "r²SCAN+rVV10": 25.0, "r²SCAN": 26.0, "PBEsol": 26.6, "LDA": 25.3}, {"member": "n = 2 (Hf14Zr14Gd4O62)", "note": "In every method the polar cell lies 28 to 30% of the way from the pure phase to the tetragonal phase, so its piezoelectric constants can be far from an undistorted one's. The polar phase's ions don't respond linearly to fields of ±1 MV/cm in r²SCAN+rVV10, so its linear values may hold only for much smaller ones.", "r²SCAN+rVV10": 30.4, "r²SCAN": 33.6, "PBEsol": 35.5}], "agreement": {"margin": 0.3, "all methods": {"on_each_member's_sign": {"agree": 3, "disagree": 0}, "on_each_pair's_order": {"agree": 3, "disagree": 0}}, "r²SCAN against r²SCAN+rVV10": {"on_each_member's_sign": {"agree": 3, "disagree": 0}, "on_each_pair's_order": {"agree": 3, "disagree": 0}, "mean_difference": 1.7, "mean_absolute_difference_as_percent_of_the_mean_size": 6.4, "mean_absolute_difference_in_changes_between_members_as_percent_of_their_mean_size": 34.8}, "PBEsol against r²SCAN+rVV10": {"on_each_member's_sign": {"agree": 3, "disagree": 0}, "on_each_pair's_order": {"agree": 3, "disagree": 0}, "mean_difference": 2.7, "mean_absolute_difference_as_percent_of_the_mean_size": 10.2, "mean_absolute_difference_in_changes_between_members_as_percent_of_their_mean_size": 56.1}, "LDA against r²SCAN+rVV10": {"on_each_member's_sign": {"agree": 2, "disagree": 0}, "on_each_pair's_order": {"agree": 1, "disagree": 0}, "mean_difference": 0.05, "mean_absolute_difference_as_percent_of_the_mean_size": 1.0, "mean_absolute_difference_in_changes_between_members_as_percent_of_their_mean_size": 41.7}}}, {"quantity": "the polar phase's e33, in C/m²", "methods_and_checks": ["DFT, for one domain at 0 K, from structures that the learned potential PET-MAD proposed. Each functional has its own relaxations. Signs are for an axis along the polarisation, as counted from the fluorite structure. This quantity wasn't checked against measurements in HfO2 or ZrO2."], "members": [{"member": "n = 0 (Hf16Zr16O64)", "r²SCAN+rVV10": -1.49, "r²SCAN": -1.49, "PBEsol": -1.42, "LDA": -1.47}, {"member": "n = 1 (Hf15Zr15Gd2O63)", "r²SCAN+rVV10": -1.48, "r²SCAN": -1.47, "PBEsol": -1.36, "LDA": -1.38}, {"member": "n = 2 (Hf14Zr14Gd4O62)", "note": "In every method the polar cell lies 28 to 30% of the way from the pure phase to the tetragonal phase, so its piezoelectric constants can be far from an undistorted one's. The polar phase's ions don't respond linearly to fields of ±1 MV/cm in r²SCAN+rVV10, so its linear values may hold only for much smaller ones.", "r²SCAN": -0.58, "PBEsol": -0.17}]}, {"quantity": "the polar phase's d33 with its plane clamped, in pm/V", "methods_and_checks": ["DFT, for one domain at 0 K, from structures that the learned potential PET-MAD proposed. Each functional has its own relaxations. Signs are for an axis along the polarisation, as counted from the fluorite structure. This quantity wasn't checked against measurements in HfO2 or ZrO2."], "members": [{"member": "n = 0 (Hf16Zr16O64)", "r²SCAN+rVV10": -1.32, "r²SCAN": -1.55, "PBEsol": -1.1, "LDA": -0.76}, {"member": "n = 1 (Hf15Zr15Gd2O63)", "r²SCAN+rVV10": -0.42, "r²SCAN": -0.38, "PBEsol": 0.25, "LDA": 0.66}, {"member": "n = 2 (Hf14Zr14Gd4O62)", "note": "In every method the polar cell lies 28 to 30% of the way from the pure phase to the tetragonal phase, so its piezoelectric constants can be far from an undistorted one's. The polar phase's ions don't respond linearly to fields of ±1 MV/cm in r²SCAN+rVV10, so its linear values may hold only for much smaller ones.", "r²SCAN": 9.49, "PBEsol": 8.01}]}, {"quantity": "the monoclinic phase's static permittivity normal to the film, with its long axis (when stress-free) at about 55° to the film's normal, its twofold axis at about 55° to the film's normal and the normal within its obtuse angle", "methods_and_checks": ["DFT, for one domain at 0 K, from structures that the learned potential PET-MAD proposed. Each functional has its own relaxations. Against measurements, the static permittivity of stress-free cells in r²SCAN+rVV10 had errors of −31 to +145% (8 values) in HfO2 and its alloys and −11 to +27% (6 values) in ZrO2 and its alloys."], "members": [{"member": "n = 0 (Hf16Zr16O64)", "r²SCAN+rVV10": 20.5, "r²SCAN": 20.9, "PBEsol": 21.3, "LDA": 20.2}, {"member": "n = 1 (Hf15Zr15Gd2O63)", "r²SCAN+rVV10": 19.9, "r²SCAN": 20.3, "PBEsol": 20.8, "LDA": 19.7}, {"member": "n = 2 (Hf14Zr14Gd4O62)", "r²SCAN+rVV10": 19.8, "r²SCAN": 20.2, "PBEsol": 20.6, "LDA": 19.5}], "agreement": {"margin": 0.2, "all methods": {"on_each_member's_sign": {"agree": 3, "disagree": 0}, "on_each_pair's_order": {"agree": 2, "disagree": 0, "too_close_to_tell": 1}}, "r²SCAN against r²SCAN+rVV10": {"on_each_member's_sign": {"agree": 3, "disagree": 0}, "on_each_pair's_order": {"agree": 2, "disagree": 0, "too_close_to_tell": 1}, "mean_difference": 0.4, "mean_absolute_difference_as_percent_of_the_mean_size": 2.0, "mean_absolute_difference_in_changes_between_members_as_percent_of_their_mean_size": 0.0}, "PBEsol against r²SCAN+rVV10": {"on_each_member's_sign": {"agree": 3, "disagree": 0}, "on_each_pair's_order": {"agree": 2, "disagree": 0, "too_close_to_tell": 1}, "mean_difference": 0.833, "mean_absolute_difference_as_percent_of_the_mean_size": 4.2, "mean_absolute_difference_in_changes_between_members_as_percent_of_their_mean_size": 14.3}, "LDA against r²SCAN+rVV10": {"on_each_member's_sign": {"agree": 3, "disagree": 0}, "on_each_pair's_order": {"agree": 2, "disagree": 0, "too_close_to_tell": 1}, "mean_difference": -0.267, "mean_absolute_difference_as_percent_of_the_mean_size": 1.3, "mean_absolute_difference_in_changes_between_members_as_percent_of_their_mean_size": 14.3}}}, {"quantity": "the tetragonal phase's static permittivity normal to the film, with its fourfold axis at about 55° to the film's normal", "methods_and_checks": ["DFT, for one domain at 0 K, from structures that the learned potential PET-MAD proposed. Each functional has its own relaxations. Against measurements, the static permittivity of stress-free cells in r²SCAN+rVV10 had errors of −31 to +145% (8 values) in HfO2 and its alloys and −11 to +27% (6 values) in ZrO2 and its alloys."], "members": [{"member": "n = 1 (Hf15Zr15Gd2O63)", "note": "In every method the tetragonal cell has distorted with the cell's own period, and only 30 to 50% of the Hf and Zr that could have eight bonds keep them. That can halve its permittivity.", "r²SCAN+rVV10": 31.9, "r²SCAN": 33.7, "PBEsol": 35.8, "LDA": 29.2}, {"member": "n = 2 (Hf14Zr14Gd4O62)", "note": "In every method the tetragonal cell has distorted with the cell's own period, and only 24 to 33% of the Hf and Zr that could have eight bonds keep them. That can halve its permittivity. The tetragonal phase's ions don't respond linearly to fields of ±1 MV/cm in r²SCAN+rVV10, so its linear values may hold only for much smaller ones.", "r²SCAN+rVV10": 25.5, "r²SCAN": 27.3, "PBEsol": 28.9, "LDA": 27.3}], "agreement": {"margin": 0.3, "all methods": {"on_each_member's_sign": {"agree": 2, "disagree": 0}, "on_each_pair's_order": {"agree": 1, "disagree": 0}}, "r²SCAN against r²SCAN+rVV10": {"on_each_member's_sign": {"agree": 2, "disagree": 0}, "on_each_pair's_order": {"agree": 1, "disagree": 0}, "mean_difference": 1.8, "mean_absolute_difference_as_percent_of_the_mean_size": 6.3, "mean_absolute_difference_in_changes_between_members_as_percent_of_their_mean_size": 0.0}, "PBEsol against r²SCAN+rVV10": {"on_each_member's_sign": {"agree": 2, "disagree": 0}, "on_each_pair's_order": {"agree": 1, "disagree": 0}, "mean_difference": 3.65, "mean_absolute_difference_as_percent_of_the_mean_size": 12.7, "mean_absolute_difference_in_changes_between_members_as_percent_of_their_mean_size": 7.8}, "LDA against r²SCAN+rVV10": {"on_each_member's_sign": {"agree": 2, "disagree": 0}, "on_each_pair's_order": {"agree": 1, "disagree": 0}, "mean_absolute_difference_as_percent_of_the_mean_size": 7.8, "mean_absolute_difference_in_changes_between_members_as_percent_of_their_mean_size": 70.3}}}]}